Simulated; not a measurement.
{"formula": "C22H14BrN3", "space_group": "Cc", "property": "orbital make-up of the electronic states", "method": {"name": "r²SCAN+rVV10, with Löwdin's projections of the states", "program": "our DFT code", "known_error": "In our tests on 61 crystals, our DFT code and VASP agreed within 0.05 eV on a centre and 1 point on a share nine times in ten, but another choice of orbitals often changes a share by 10 to 60% of itself, and typically moves a centre by 0.1 eV, or by 0.3 for an early metal's d and 0.7 for a metal's p."}, "notes": ["Our DFT code projects the states on free atoms' orbitals, made orthogonal by Löwdin's method, and our own script averages over energy, so counts and shares are approximate.", "A shell's centre is the mean energy of the middle 80% of its filled states, over all its element's atoms, and its marks are the means around their 10% and 90% points. Its count includes its share of the bonds, so a formally empty shell has one too.", "Energies are from the valence-band top, and states are counted down to −12 eV. A shell may have gaps between its marks, so its centre is a mean and needn't be a level. Weight in a distant band can pull a mark far out, and the centre too.", "The shares of the highest filled and the lowest empty state are means over any states that are degenerate with them. Those within 0.3 eV can differ, since a flatter band nearby can outweigh that state.", "The rest of the states lies in shells that aren't named, such as most elements' outer s, or in no orbital, as between the atoms.", "These states are calculated without spin–orbit coupling, which would split Br 4p.", "The remaining notes are on the crystal's structure and ground state.", "In a crystal of molecules, the gap in r²SCAN+rVV10 was typically 35 to 45% narrower than by G₀W₀ in our tests."], "caution": "Some of these results are doubtful; see the notes after them.", "values": {"filled_shells": {"C 2p": {"electrons_per_atom": 2.7, "centre_eV": -4.97, "lower_mark_eV": -9.5, "upper_mark_eV": -1.3}, "H 1s": {"electrons_per_atom": 0.7, "centre_eV": -5.91, "lower_mark_eV": -10.0, "upper_mark_eV": -3.0}, "N 2p": {"electrons_per_atom": 3.7, "centre_eV": -4.24, "lower_mark_eV": -8.3, "upper_mark_eV": -1.4}, "Br 4p": {"electrons_per_atom": 5.0, "centre_eV": -2.55, "lower_mark_eV": -5.7, "upper_mark_eV": -1.0}}, "shares_within_0.3_eV_of_the_valence_band_top_percent": {"C 2p": 61, "N 2p": 33, "H 1s": 3, "Br 4p": 1, "the rest": 2}, "shares_within_0.3_eV_of_the_conduction_band_bottom_percent": {"C 2p": 81, "N 2p": 14, "H 1s": 1, "the rest": 4}, "shares_of_the_highest_filled_state_percent": {"C 2p": 59, "N 2p": 34, "Br 4p": 3, "H 1s": 2, "the rest": 2}, "shares_of_the_lowest_empty_state_percent": {"C 2p": 82, "N 2p": 13, "H 1s": 1, "the rest": 4}}, "structure": {"cell": {"a": 13.054, "b": 16.167, "c": 9.655, "beta": 125.07}, "sites": [["C", "4a", 0, 0.0074, 0], ["C", "4a", -0.0013, 0.0787, 0.5198], ["C", "4a", 0.0254, 0.3747, 0.7669], ["C", "4a", 0.0454, 0.4587, 0.7609], ["C", "4a", 0.0786, 0.1102, 0.2309], ["C", "4a", 0.0991, 0.3323, 0.919], ["C", "4a", 0.0978, 0.1185, 0.6678], ["C", "4a", 0.1043, 0.054, 0.1447], ["C", "4a", 0.1361, 0.4999, 0.4069], ["C", "4a", 0.1744, 0.1493, 0.3768], ["C", "4a", 0.1901, 0.3731, 0.0667], ["C", "4a", 0.1986, 0.3614, 0.6306], ["C", "4a", 0.2081, 0.459, 0.063], ["C", "4a", 0.2286, 0.0379, 0.2061], ["C", "4a", 0.2723, 0.327, 0.2295], ["C", "4a", 0.2971, 0.1309, 0.4365], ["C", "4a", 0.299, 0.4131, 0.7472], ["C", "4a", 0.3036, 0.4989, 0.7216], ["C", "4a", 0.3256, 0.0759, 0.353], ["C", "4a", 0.4041, 0.3621, 0.3246], ["C", "4a", 0.3959, 0.3724, 0.8969], ["C", "4a", 0.4031, 0.4537, 0.3525], ["H", "4a", -0.0178, 0.1224, 0.1848], ["H", "4a", 0.0879, 0.2662, 0.9239], ["H", "4a", 0.152, 0.4352, 0.397], ["H", "4a", 0.1541, 0.193, 0.4429], ["H", "4a", 0.2503, -0.0051, 0.1402], ["H", "4a", 0.236, 0.3324, 0.3076], ["H", "4a", 0.272, 0.2611, 0.2039], ["H", "4a", 0.3156, 0.2568, 0.8382], ["H", "4a", 0.4218, 0.063, 0.4008], ["H", "4a", 0.4414, 0.3511, 0.2493], ["H", "4a", 0.4658, 0.33, 0.4443], ["H", "4a", 0.4531, 0.1574, 0.1531], ["H", "4a", 0.471, 0.2599, 0.0013], ["H", "4a", 0.4909, -0.0082, 0.642], ["N", "4a", 0.1223, 0.3126, 0.5464], ["N", "4a", 0.1774, 0.1546, 0.7846], ["N", "4a", 0.3899, 0.2915, 0.9251], ["Br", "4a", 0.429, 0.1812, 0.6403]], "relaxed_in": "r²SCAN+rVV10", "starting_structure": "a measured one from the Crystallography Open Database"}, "ground_state": {"method": "r²SCAN+rVV10", "program": "our DFT code", "energy_above_hull_meV_per_atom": 248, "magnetic_order": "none"}, "notes_on_the_results": {"notes": ["What a shell has below the lowest energy that is counted, as in the 2s bands of N, O and F, is left out, so its count can be short. That limit may run through a band here, so the marks and centres of H 1s may depend on it."]}, "run_times": {"this_property": ["Our DFT code, r²SCAN+rVV10 single point with density of states (80 atoms, 36 k-points, 7×7×7 k-mesh for the density of states): 4.2 min on 16 vCPUs (AMD EPYC)."]}}